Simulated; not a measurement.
{"material": "phosphorene on Mo₀.₅W₀.₅Se₂", "family": "stacked monolayers of unlike semiconductors", "design": {"first": "Mo0.5W0.5Se2", "second": "phosphorene"}, "what": "The band offsets of one monolayer on another. The barrier for an electron is the second sheet's conduction edge less the first's, and for a hole the first's valence edge less the second's. Where a sheet's two faces are of different elements, the one named last faces the other sheet. A polar sheet's free structure may be given either way up. No sheet's stability was tested. Structures are Cartesian, in Å.", "method": "Each free sheet is relaxed in r²SCAN+rVV10 within its structure type, after a rough relaxation in PBEsol. Its band edges against the vacuum are HSE06's, with r²SCAN's shift by spin–orbit coupling. A slightly strained common cell, relaxed in r²SCAN+rVV10, adds the dipole that joining makes. It stands for a twisted or incommensurate stack, on which the spacing and binding depend. The sheets' mixing of states and screening of each other are left out, as are excitons, and an alloy is one ordered cell. All is in VASP, without spin polarisation.", "check_against_measurements": {"summary": "No barrier for electrons was scored against a measurement in this family. Five between dichalcogenides of Mo, W or Pt were missed by 0.07 eV on average (Baranowski 2017, Li 2021, Catanzaro 2023, Zhao 2024, Zhang 2025). The one that was found for another sheet, from MoS₂ into BN, is converted from two measurements for holes that disagree (Xing 2020, Huberich 2026), and the calculation is 1.3 eV under their mean. The barrier for holes failed its check, mostly through doubtful measurements that it missed by up to 2.8 eV, as from WSe₂ into SnS₂ (Zribi 2019). It was 0.4 to 0.5 eV too small into BN from three dichalcogenides (Ulstrup 2019, Sushko 2020, Magorrian 2022), and 0.4 too large from MoSe₂ into PbI₂ (Xiao 2020). From WS₂ into GaS it is 0.97 eV, against 0.58 for stoichiometric GaS and 0.92 for a sulphur-poor film (Lu 2021). The least change below is a guess from those misses. No binding energy was checked.", "properties": {"barrier for electrons": {"bar": "unchecked", "least_change_taken_as_resolved": "0.6 eV"}}, "failed": {"barrier for holes": "an error in a change of 1.12 eV, against a bar of 0.35 and 1.07 for predicting no change, mostly through three doubtful measurements among nine"}}, "caution": "Some of these results are doubtful; see the notes after them.", "first": {"name": "Mo0.5W0.5Se2", "formula": "MoWSe4", "structure_type": "trigonal prisms, with the metals ordered in a 2×2 cell", "edges_against_the_facing_vacuum_eV": {"r2SCAN": {"valence": -5.431, "conduction": -3.841}, "HSE06": {"valence": -5.625, "conduction": -3.689}, "HSE06_with_spin_orbit_shift": {"valence": -5.459, "conduction": -3.7}}, "edges_in_this_cell's_zone": ["K", "K"], "gap_eV": 1.759, "least_direct_gap_eV": 1.759, "vacuum_rise_from_far_to_facing_side_eV": -0.0, "before_relaxing": {"symbols": ["Se", "Mo", "Se", "Se", "Mo", "Se", "Se", "W", "Se", "Se", "W", "Se"], "cell": [[6.7072, 0.0, 0.0], [-3.3536, 5.808606, 0.0], [0.0, 0.0, 17.349461]], "positions": [[-0.0, 1.936202, 7.0], [0.0, 0.0, 8.674731], [-0.0, 1.936202, 10.349461], [-1.6768, 4.840505, 7.0], [-1.6768, 2.904303, 8.674731], [-1.6768, 4.840505, 10.349461], [3.3536, 1.936202, 7.0], [3.3536, 0.0, 8.674731], [3.3536, 1.936202, 10.349461], [1.6768, 4.840505, 7.0], [1.6768, 2.904303, 8.674731], [1.6768, 4.840505, 10.349461]]}, "relaxed": {"symbols": ["Se", "Mo", "Se", "Se", "Mo", "Se", "Se", "W", "Se", "Se", "W", "Se"], "cell": [[6.614551, 0.000337, 0.0], [-3.306984, 5.727864, 0.0], [0.0, 0.0, 17.327171]], "positions": [[0.001063, 1.909902, 7.0], [0.004813, 0.002779, 8.663585], [0.001063, 1.909902, 10.327171], [-1.652429, 4.773834, 7.0], [-1.648679, 2.866711, 8.663585], [-1.652429, 4.773834, 10.327171], [3.306635, 1.909087, 7.002465], [-0.004978, 5.72499, 8.663585], [3.306635, 1.909087, 10.324706], [1.653143, 4.773019, 7.002465], [1.648514, 2.861058, 8.663585], [1.653143, 4.773019, 10.324706]]}}, "second": {"name": "phosphorene", "formula": "P", "structure_type": "puckered, like black phosphorus", "edges_against_the_facing_vacuum_eV": {"r2SCAN": {"valence": -5.189, "conduction": -4.121}, "HSE06": {"valence": -5.442, "conduction": -3.887}, "HSE06_with_spin_orbit_shift": {"valence": -5.441, "conduction": -3.887}}, "edges_in_this_cell's_zone": ["0.09 Å⁻¹ from Γ", "Γ"], "gap_eV": 1.554, "least_direct_gap_eV": 1.555, "vacuum_rise_from_far_to_facing_side_eV": 0.0, "before_relaxing": {"symbols": ["P", "P", "P", "P"], "cell": [[3.2956, 0.0, 0.0], [0.0, 4.5368, 0.0], [0.0, 0.0, 16.0972]], "positions": [[0.0, 0.362944, 9.0972], [1.6478, 1.905456, 9.0972], [1.6478, 2.631344, 7.0], [0.0, -0.362944, 7.0]]}, "relaxed": {"symbols": ["P", "P", "P", "P"], "cell": [[3.280529, 0.0, 0.0], [0.0, 4.582374, 0.0], [0.0, 0.0, 16.082284]], "positions": [[0.0, 0.414175, 9.082284], [1.640265, 1.877012, 9.082284], [1.640265, 2.705361, 7.0], [0.0, 4.168199, 7.0]]}}, "alignment": "type I, with both carriers lowest in phosphorene", "barriers_from_first_into_second_eV": {"electron": -0.128, "hole": -0.077}, "stack": {"principal_strains": [[-0.0072, -0.0168], [0.0177, 0.0073]], "spacing_A": 3.491, "rigid_binding_meV_per_A2": 18.49, "rise_of_second_sheet_by_the_dipole_eV": 0.059, "before_relaxing": {"symbols": ["Se", "Mo", "Se", "Se", "Mo", "Se", "Se", "W", "Se", "Se", "W", "Se", "Se", "Mo", "Se", "Se", "Mo", "Se", "Se", "W", "Se", "Se", "W", "Se", "Se", "Mo", "Se", "Se", "Mo", "Se", "Se", "W", "Se", "Se", "W", "Se", "Se", "Mo", "Se", "Se", "Mo", "Se", "Se", "W", "Se", "Se", "W", "Se", "Se", "Mo", "Se", "Se", "Mo", "Se", "Se", "W", "Se", "Se", "W", "Se", "P", "P", "P", "P", "P", "P", "P", "P", "P", "P", "P", "P", "P", "P", "P", "P", "P", "P", "P", "P", "P", "P", "P", "P", "P", "P", "P", "P", "P", "P", "P", "P", "P", "P", "P", "P", "P", "P", "P", "P", "P", "P", "P", "P", "P", "P", "P", "P"], "cell": [[11.364521, 0.0, 0.0], [5.589764, 16.2722, 0.0], [0.0, 0.0, 22.757455]], "positions": [[10.351623, 11.39054, 7.0], [11.285011, 13.01776, 8.663585], [10.351623, 11.39054, 10.327171], [10.370123, 8.1361, 7.0], [11.30351, 9.76332, 8.663585], [10.370123, 8.1361, 10.327171], [7.503195, 13.01776, 7.002465], [8.483178, 8.1361, 8.663585], [7.503195, 13.01776, 10.324706], [7.521694, 9.76332, 7.002465], [8.464679, 11.39054, 8.663585], [7.521694, 9.76332, 10.324706], [10.388622, 4.88166, 7.0], [11.322009, 6.50888, 8.663585], [10.388622, 4.88166, 10.327171], [10.407121, 1.62722, 7.0], [11.340509, 3.25444, 8.663585], [10.407121, 1.62722, 10.327171], [7.540193, 6.50888, 7.002465], [8.520176, 1.62722, 8.663585], [7.540193, 6.50888, 10.324706], [7.558693, 3.25444, 7.002465], [8.501677, 4.88166, 8.663585], [7.558693, 3.25444, 10.324706], [4.687862, 8.1361, 7.0], [5.62125, 9.76332, 8.663585], [4.687862, 8.1361, 10.327171], [4.706362, 4.88166, 7.0], [5.639749, 6.50888, 8.663585], [4.706362, 4.88166, 10.327171], [13.203954, 9.76332, 7.002465], [2.819417, 4.88166, 8.663585], [13.203954, 9.76332, 10.324706], [13.222454, 6.50888, 7.002465], [2.800918, 8.1361, 8.663585], [13.222454, 6.50888, 10.324706], [4.724861, 1.62722, 7.0], [5.658248, 3.25444, 8.663585], [4.724861, 1.62722, 10.327171], [10.333124, 14.64498, 7.0], [5.676748, -0.0, 8.663585], [10.333124, 14.64498, 10.327171], [1.876432, 3.25444, 7.002465], [8.446179, 14.64498, 8.663585], [1.876432, 3.25444, 10.324706], [1.894932, -0.0, 7.002465], [2.837916, 1.62722, 8.663585], [1.894932, -0.0, 10.324706], [16.015385, 14.64498, 7.0], [11.359008, -0.0, 8.663585], [16.015385, 14.64498, 10.327171], [4.669363, 11.39054, 7.0], [5.60275, 13.01776, 8.663585], [4.669363, 11.39054, 10.327171], [7.577192, -0.0, 7.002465], [14.146939, 11.39054, 8.663585], [7.577192, -0.0, 10.324706], [13.185455, 13.01776, 7.002465], [14.12844, 14.64498, 8.663585], [13.185455, 13.01776, 10.324706], [9.42402, 2.636908, 13.675171], [7.264886, 3.127159, 13.675171], [6.58289, 2.636909, 15.757455], [6.333259, 0.415125, 15.757455], [11.241026, 16.197074, 13.675171], [3.492128, 0.415126, 13.675171], [8.399896, 16.197075, 15.757455], [8.150265, 13.975292, 15.757455], [11.287274, 8.060975, 13.675171], [9.12814, 8.551226, 13.675171], [8.446145, 8.060976, 15.757455], [8.196513, 5.839192, 15.757455], [7.514517, 5.348941, 13.675171], [5.355383, 5.839192, 13.675171], [4.673387, 5.348942, 15.757455], [4.423756, 3.127159, 15.757455], [3.741759, 2.636908, 13.675171], [1.582625, 3.127159, 13.675171], [12.26515, 2.636909, 15.757455], [0.650998, 0.415125, 15.757455], [16.923286, 16.197074, 13.675171], [9.174389, 0.415126, 13.675171], [14.082157, 16.197075, 15.757455], [13.832525, 13.975292, 15.757455], [13.150529, 13.485041, 13.675171], [10.991395, 13.975292, 13.675171], [10.309399, 13.485042, 15.757455], [10.059768, 11.263259, 15.757455], [9.377771, 10.773008, 13.675171], [7.218637, 11.263259, 13.675171], [6.536642, 10.773009, 15.757455], [6.28701, 8.551225, 15.757455], [5.605014, 8.060975, 13.675171], [3.44588, 8.551226, 13.675171], [14.128405, 8.060976, 15.757455], [2.514253, 5.839192, 15.757455], [13.196777, 5.348941, 13.675171], [11.037643, 5.839192, 13.675171], [10.355647, 5.348942, 15.757455], [10.106016, 3.127159, 15.757455], [7.468268, 13.485041, 13.675171], [5.309135, 13.975292, 13.675171], [15.991659, 13.485042, 15.757455], [4.377508, 11.263259, 15.757455], [15.060032, 10.773008, 13.675171], [12.900898, 11.263259, 13.675171], [12.218902, 10.773009, 15.757455], [11.969271, 8.551225, 15.757455]]}, "relaxed": {"symbols": ["Se", "Mo", "Se", "Se", "Mo", "Se", "Se", "W", "Se", "Se", "W", "Se", "Se", "Mo", "Se", "Se", "Mo", "Se", "Se", "W", "Se", "Se", "W", "Se", "Se", "Mo", "Se", "Se", "Mo", "Se", "Se", "W", "Se", "Se", "W", "Se", "Se", "Mo", "Se", "Se", "Mo", "Se", "Se", "W", "Se", "Se", "W", "Se", "Se", "Mo", "Se", "Se", "Mo", "Se", "Se", "W", "Se", "Se", "W", "Se", "P", "P", "P", "P", "P", "P", "P", "P", "P", "P", "P", "P", "P", "P", "P", "P", "P", "P", "P", "P", "P", "P", "P", "P", "P", "P", "P", "P", "P", "P", "P", "P", "P", "P", "P", "P", "P", "P", "P", "P", "P", "P", "P", "P", "P", "P", "P", "P"], "cell": [[11.364521, 0.0, 0.0], [5.589764, 16.2722, 0.0], [0.0, 0.0, 22.928642]], "positions": [[10.351969, 11.389439, 7.000792], [11.285536, 13.019789, 8.677069], [10.354662, 11.392555, 10.358304], [10.370821, 8.135346, 7.001024], [11.306367, 9.765158, 8.679747], [10.367472, 8.134689, 10.353382], [7.501093, 13.016336, 7.00374], [8.484406, 8.138254, 8.676709], [7.499313, 13.014781, 10.348299], [7.519111, 9.762751, 7.003256], [8.467899, 11.389481, 8.67921], [7.52107, 9.759585, 10.357752], [10.389109, 4.880497, 7.000476], [11.3234, 6.508399, 8.679192], [10.386852, 4.877719, 10.358519], [10.407064, 1.626441, 7.000597], [11.341459, 3.254825, 8.678621], [10.409728, 1.624218, 10.359173], [7.537103, 6.508126, 7.002823], [8.523819, 1.626855, 8.679952], [7.537589, 6.511851, 10.355281], [7.556874, 3.253257, 7.003994], [8.504627, 4.885758, 8.677315], [7.558881, 3.256563, 10.348037], [4.688561, 8.135346, 7.001025], [5.624106, 9.765155, 8.679746], [4.685212, 8.134689, 10.35338], [4.706848, 4.8805, 7.000474], [5.641139, 6.508399, 8.679192], [4.704591, 4.877721, 10.35852], [13.201372, 9.762752, 7.003255], [2.822365, 4.885758, 8.677315], [13.203331, 9.759586, 10.357752], [13.219364, 6.508126, 7.002823], [2.802146, 8.138254, 8.676709], [13.219851, 6.511851, 10.355281], [4.724802, 1.626438, 7.000595], [5.659199, 3.254823, 8.67862], [4.727467, 1.624215, 10.359175], [10.332518, 14.644565, 7.000001], [5.678633, 0.001502, 8.677594], [10.332034, 14.648053, 10.355441], [1.87461, 3.253257, 7.003996], [8.447369, 14.647939, 8.678397], [1.876617, 3.256563, 10.348036], [1.892907, -0.000729, 7.003555], [2.841558, 1.626855, 8.679952], [1.890017, -0.001934, 10.358205], [16.014776, 14.644567, 7.0], [11.360893, 0.001506, 8.677594], [16.014292, 14.648055, 10.355444], [4.669706, 11.389435, 7.000791], [5.603276, 13.019788, 8.677069], [4.6724, 11.392551, 10.358305], [7.575167, -0.00073, 7.003555], [14.150157, 11.389481, 8.67921], [7.572276, -0.001935, 10.358205], [13.183349, 13.016336, 7.00374], [14.129625, 14.64794, 8.678397], [13.181568, 13.014781, 10.348298], [9.417965, 2.630309, 13.842469], [7.261814, 3.132072, 13.854844], [6.577701, 2.625258, 15.928642], [6.338785, 0.425325, 15.918648], [11.238629, 16.186438, 13.838613], [3.496643, 0.425059, 13.841823], [8.39488, 16.186382, 15.921561], [8.155875, 13.986193, 15.928025], [11.289178, 8.054367, 13.846155], [9.129127, 8.558827, 13.841266], [8.441727, 8.049783, 15.920596], [8.202255, 5.849847, 15.922092], [7.513101, 5.334848, 13.8465], [5.362189, 5.852659, 13.847083], [4.668491, 5.337665, 15.923351], [4.428114, 3.138983, 15.920612], [3.735705, 2.630309, 13.842468], [1.579553, 3.132072, 13.854844], [12.259961, 2.625258, 15.928642], [0.656525, 0.425325, 15.918649], [16.92089, 16.186438, 13.838613], [9.178903, 0.425059, 13.841823], [14.07714, 16.186382, 15.92156], [13.838135, 13.986193, 15.928025], [13.151484, 13.480935, 13.853443], [10.996935, 13.979944, 13.848009], [10.30487, 13.473765, 15.925463], [10.065004, 11.275014, 15.922997], [9.369781, 10.762083, 13.846735], [7.219987, 11.275784, 13.843843], [6.530743, 10.76385, 15.92236], [6.291992, 8.563652, 15.922534], [5.606918, 8.054367, 13.846155], [3.446867, 8.558827, 13.841266], [14.123987, 8.049783, 15.920596], [2.519994, 5.849847, 15.922093], [13.195361, 5.334848, 13.846501], [11.044449, 5.852659, 13.847084], [10.350752, 5.337665, 15.923351], [10.110374, 3.138983, 15.920612], [7.469224, 13.480935, 13.853443], [5.314675, 13.979944, 13.848009], [15.98713, 13.473765, 15.925463], [4.382744, 11.275014, 15.922997], [15.052041, 10.762083, 13.846735], [12.902248, 11.275785, 13.843843], [12.213003, 10.76385, 15.92236], [11.974252, 8.563652, 15.922534]]}}, "notes_on_the_results": {"warnings": ["One barrier is too near zero for this method to settle the type of alignment."]}, "run_times": ["r²SCAN+rVV10 relaxation of a free sheet in VASP, on 5×5 k-points (12 atoms): 2,702 s on 16 vCPUs (Intel Xeon).", "r²SCAN and HSE06 bands of a free sheet in VASP, on 6×6 k-points (12 atoms): 463 s on 60 vCPUs (Intel Xeon).", "r²SCAN bands of a free sheet with spin–orbit coupling in VASP, on 6×6 k-points (12 atoms): 241 s on 60 vCPUs (Intel Xeon).", "r²SCAN+rVV10 relaxation of a free sheet in VASP, on 10×7 k-points (4 atoms): 327 s on 16 vCPUs (Intel Xeon).", "r²SCAN and HSE06 bands of a free sheet in VASP, on 14×10 k-points (4 atoms): 232 s on 16 vCPUs (AMD EPYC).", "r²SCAN bands of a free sheet with spin–orbit coupling in VASP, on 42×30 k-points (4 atoms): 852 s on 16 vCPUs (AMD EPYC).", "r²SCAN+rVV10 search for the stack's spacing in VASP, on 2×2 k-points (108 atoms): 2,357 s on 60 vCPUs (AMD EPYC).", "r²SCAN+rVV10 relaxation of the stack in VASP, on 2×2 k-points (108 atoms): 2,397 s on 60 vCPUs (AMD EPYC).", "r²SCAN+rVV10 energy and dipole of the stack in VASP, on 2×2 k-points (108 atoms): 1,905 s on 60 vCPUs (AMD EPYC).", "r²SCAN+rVV10 energy and dipole of the stack's lower sheet in VASP, on 2×2 k-points (60 atoms): 742 s on 60 vCPUs (AMD EPYC).", "r²SCAN+rVV10 energy and dipole of the stack's upper sheet in VASP, on 2×2 k-points (48 atoms): 632 s on 60 vCPUs (AMD EPYC)."]}